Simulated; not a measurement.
{"formula": "IrSe2F", "space_group": "R3m", "property": "band gap", "method": {"name": "HSE06, without phonons or spin–orbit coupling, but for the values that name the coupling", "program": "dft", "known_error": "We have no test on such crystals, and in our tests on nine compounds of Pd, Pt or Ir without moments, none an oxide, fluoride or chloride, HSE06 missed the measured gap by 0.3 eV on average, either way."}, "notes": ["In our tests on eight semiconductors of Ru or Ir, HSE06's gaps were 0.3 eV wider than measured on average, and r²SCAN's were the nearer in six.", "HSE06's band edges were sought on its k-mesh, at points where the ground state's bands lie at or near their edges, and where its own levels pointed to a narrower gap. So a place that symmetry doesn't fix is usually taken from those bands, and is only rough.", "The change that spin–orbit coupling makes to the gap is from HSE06 made self-consistent with it.", "Coordinates of k are in the reciprocal axes of the conventional cell."], "values": {"band_gap_eV": 2.25, "gap_type": "indirect", "valence_top_at": "near k = (0, 0.17, 0.08)", "conduction_bottom_at": "near k = (0.34, 0.32, 0.5)", "least_direct_gap_eV": 2.45, "least_direct_gap_at": "zone-boundary point k = (0, 0, 1.5)", "band_gap_with_spin_orbit_eV": 1.93, "least_direct_gap_with_spin_orbit_eV": 2.2}, "structure": {"cell": {"a": 3.783, "c": 19.683}, "sites": [["Ir", "3a", 0, 0, 0], ["Se", "3a", 0, 0, 0.2649], ["Se", "3a", 0, 0, 0.7167], ["F", "3a", 0, 0, 0.8079]], "relaxed_in": "r²SCAN+rVV10", "starting_structure": "a calculated one from the Alexandria database"}, "ground_state": {"method": "r²SCAN+rVV10", "program": "dft", "energy_above_hull_meV_per_atom": 142, "band_gap_eV": 1.59, "band_gap_with_spin_orbit_eV": 1.31, "magnetic_order": "none"}, "run_times": {"this_property": ["HSE06 single point with band energies, 2 runs (4 atoms): 9 s (49 k-points, bands at 4 k-points) and 14 s (108 k-points, bands at 6 k-points) on 16 vCPUs.", "HSE06+SOC single point with band energies (4 atoms, 49 k-points, bands at 4 k-points): 42 s on 16 vCPUs (AMD EPYC).", "Together these used 17 vCPU-minutes."]}}